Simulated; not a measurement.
{"formula": "Ca2Ir2AlSn3", "space_group": "Cm", "property": "Mössbauer parameters", "of": {"nucleus": "119Sn"}, "method": {"name": "r²SCAN", "program": "dft", "known_error": "In our tests its isomer shifts missed 27 measured ones by 0.12 mm/s on average, and its splittings were typically a quarter off, and too large for tin(II)."}, "notes": ["The parameters are for atoms at rest. Velocities are for the γ ray of 23.87 keV. The splitting has the sign of eQVzz, for the excited level's tabulated quadrupole moment Q of −132 mb (Stone, IAEA, INDC(NDS)-0833, 2021). A site's number counts its element's sites in the structure's order.", "The isomer shift is against CaSnO₃ or SnO₂, from the density at the nucleus by a straight line that is fitted to the measured shifts of 27 sites. How well it ranks similar crystals hasn't been tested.", "Spin–orbit coupling is left out, which can move the gradients at and beside Ir and Sn. In our tests it moved some heavy elements' by next to nothing, and Bi's in Bi₂Se₃ by over half."], "values": {"sites": {"Sn1": {"isomer_shift_mm_per_s": 1.79, "quadrupole_splitting_mm_per_s": -1.22, "Vzz_1e21_V_per_m2": 14.5, "asymmetry": 0.28, "Vzz_axis": "along a"}, "Sn2": {"isomer_shift_mm_per_s": 1.69, "quadrupole_splitting_mm_per_s": -0.65, "Vzz_1e21_V_per_m2": 7.65, "asymmetry": 0.44, "Vzz_axis": "at 72° to its shortest bond (to Ir)"}, "Sn3": {"isomer_shift_mm_per_s": 1.75, "quadrupole_splitting_mm_per_s": -1.32, "Vzz_1e21_V_per_m2": 15.9, "asymmetry": 0.07, "Vzz_axis": "at 63° to its shortest bond (to Ir)"}}, "mean_isomer_shift_mm_per_s": 1.74}, "structure": {"cell": {"a": 10.823, "b": 4.293, "c": 7.433, "beta": 89.81}, "sites": [["Ca", "2a", 0, 0, 0], ["Ca", "2a", 0.1312, 0, 0.5213], ["Ir", "2a", 0.2713, 0, 0.9924], ["Ir", "2a", 0.8449, 0, 0.5031], ["Al", "2a", 0.7328, 0, 0.8082], ["Sn", "2a", 0.4132, 0, 0.2968], ["Sn", "2a", 0.42, 0, 0.7044], ["Sn", "2a", 0.7026, 0, 0.2007]], "relaxed_in": "r²SCAN", "starting_structure": "a calculated one from the Open Quantum Materials Database"}, "ground_state": {"method": "r²SCAN", "program": "dft", "energy_above_hull_meV_per_atom": 91, "magnetic_order": "none"}, "notes_on_the_results": {"notes": ["By Löwdin's projections, Sn1's valence shell holds 1.39 s and 2.79 p electrons, of which the p orbital along the axis of Vzz holds 0.84 electrons, and the two across it 0.98 each on average; Sn2's valence shell holds 1.33 s and 2.84 p electrons, of which the p orbital along the axis of Vzz holds 0.93 electrons, and the two across it 0.96 each on average; Sn3's valence shell holds 1.37 s and 2.80 p electrons, of which the p orbital along the axis of Vzz holds 0.83 electrons, and the two across it 0.98 each on average. These counts move charge from anions to cations, so they compare only between sites with like neighbours, and to about 0.03 electron. In our tests an imbalance of under 0.2 electron followed the gradient poorly. In a few test crystals an s electron was worth about +3.6 mm/s of shift, and a p electron −0.4."]}, "run_times": {"this_property": ["r²SCAN single point with electric field gradients, 2 runs (8 atoms): 15 s (1,080 k-points) and 45 s (2,240 k-points) on 16 vCPUs (AMD EPYC).", "r²SCAN single point (8 atoms, 540 k-points): 12 s on 16 vCPUs (AMD EPYC).", "Together these used 19 vCPU-minutes."]}}